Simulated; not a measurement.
{"formula": "PuSeS", "space_group": "P2_1/c", "property": "magnetic ground state among collinear orders", "method": {"name": "r²SCAN", "program": "dft", "known_error": "On compounds of Ce, Yb and the actinides in our tests, it told rightly whether a magnet has a net moment or is an antiferromagnet in 29 of 41, and gave moments to 30 of 43 that have no magnetic order."}, "notes": ["The moments are spins alone, and a site's is that within a sphere whose radius is about 0.4 of its atom's shortest bond.", "The values with spin–orbit coupling rest on a further run, with no atom moved and the spins started along c. All the others leave it out. A small change in an actinide's spin doesn't show that the coupling matters little.", "The polarisation is averaged over about 0.1 eV.", "A partly filled 5f shell has several states in r²SCAN, and a calculation can end in one that is up to 0.1 eV per atom above the lowest, with another gap and another ranking of the magnetic orders.", "The moments on plutonium are the spins alone, without the orbital moment, which opposes the spin and is usually as large or larger. The real moments on plutonium, and their order, may be quite different, or they may vanish. With five 5f electrons plutonium's real moment is about 1 μB at most, and with six it is zero, so a larger spin here doesn't mean a larger real moment.", "r²SCAN can give a metal moments that are too large, or that the real one lacks, and can choose the wrong order."], "caution": "Some of these results are doubtful; see the notes after them.", "values": {"magnetic_order": "ferromagnetic", "kind_of_order_is_decided_in_this_method": true, "net_moment_μB_per_formula_unit": 5.04, "magnetisation_T": 0.87, "site_moments_μB": {"Pu": 4.82, "Se": -0.06, "S": -0.09}, "spin_polarisation_at_fermi_level_percent": 88, "with_spin_orbit": {"sizes_of_spin_moments_μB": {"Pu": 4.62}, "net_spin_moment_μB_per_formula_unit": 4.89}, "without_it_on_the_same_k_points": {"sizes_of_spin_moments_μB": {"Pu": 4.82}, "net_spin_moment_μB_per_formula_unit": 5.04}, "list_of_orders": [{"order": "parallel spins", "energy_meV_per_magnetic_atom": 0}, {"order": "spins opposed in none of the Pu–Pu pairs at 4.05 Å, all at 5.52 Å, 1/3 at 5.62 Å and none at 5.83 Å", "energy_meV_per_magnetic_atom": 18.2}, {"order": "spins opposed in 1/4 of the Pu–Pu pairs at 4.05 Å, 1/4 at 5.52 Å, 5/12 at 5.62 Å and half at 5.83 Å", "energy_meV_per_magnetic_atom": 18.8}, {"order": "spins opposed in 3/4 of the Pu–Pu pairs at 4.05 Å, none at 5.52 Å, 2/3 at 5.62 Å and half at 5.83 Å", "energy_meV_per_magnetic_atom": 20}, {"order": "spins opposed in half of the Pu–Pu pairs at 4.05 Å, all at 5.52 Å, all at 5.62 Å and all at 5.83 Å", "energy_meV_per_magnetic_atom": 27}]}, "structure": {"cell": {"a": 8.234, "b": 4.051, "c": 8.093, "beta": 90.12}, "sites": [["Pu", "4e", 0.2106, 0.2319, 0.3731], ["Se", "4e", 0.4987, 0.7011, 0.3793], ["S", "4e", 0.1367, 0.743, 0.1249]], "relaxed_in": "r²SCAN", "starting_structure": "a calculated one from the Open Quantum Materials Database"}, "ground_state": {"method": "r²SCAN", "program": "dft", "energy_above_hull_meV_per_atom": 4}, "notes_on_the_results": {"notes": ["By their coarse meshes of k-points, the list's energies can be several meV off.", "The pairs that S bridges at over 140° are Pu–S–Pu at 5.62 Å (156°) and 5.83 Å (156°).", "This is the lowest state found from 13 collinear starts. The list's distances and energies, per Pu, are from rougher runs with fewer k-points, on the structure relaxed from parallel spins. With the two compared states relaxed and with the full k-points, the best other state of short period lies 14.4 meV per Pu higher. An order that turns over less often, as with two layers up and two down, or unevenly, as with one spin in four, lies closer to parallel spins, at +13.5 meV per Pu with the full k-points, but isn't counted as the best other state. The list leaves out further states, from +22 up.", "It isn't a half-metal: the minority spin has a gap of 0.17 eV, but the Fermi level lies 0.25 eV below it. r²SCAN puts the filled 5f levels of plutonium too high and the empty ones too low, which can close a gap, and then makes its magnetic order and spin polarisation unreliable."]}}